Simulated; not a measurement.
{"formula": "Cd4Te3Se", "space_group": "Pmm2", "property": "spin–orbit splittings at the band edges", "method": {"name": "r²SCAN with spin–orbit coupling", "program": "dft", "known_error": "In our tests on 11 semiconductors with no atom heavier than tellurium, r²SCAN's split-off energies were typically 5% under the measured ones (in Carrier and Wei, arXiv:cond-mat/0403409), while its gaps are usually too narrow, and its spin splittings have had only one test against measurement (Sakano et al., arXiv:1205.3005)."}, "notes": ["The bands, and so the gap, were made self-consistent with spin–orbit coupling, with no atom moved.", "The remaining notes are on the crystal's structure and ground state.", "Without spin–orbit coupling, a narrow gap in r²SCAN+rVV10 of a compound of Sb, Te, Hg or Tl can be too wide as well as too narrow.", "With spin–orbit coupling a gap in r²SCAN+rVV10 is usually too narrow, so it needn't be nearer the real one than the gap without."], "caution": "The crystal's structure or ground state is in some doubt; see the notes after the results.", "structure": {"cell": {"a": 4.538, "b": 9.083, "c": 6.397}, "sites": [["Cd", "1a", 0, 0, 0], ["Cd", "1b", 0, 0.5, 0.0345], ["Cd", "2h", 0.5, 0.2619, 0.4997], ["Te", "1c", 0.5, 0, 0.2599], ["Te", "2g", 0, 0.258, 0.7591], ["Se", "1d", 0.5, 0.5, 0.2576]], "relaxed_in": "r²SCAN+rVV10", "starting_structure": "a calculated one from the Materials Project"}, "values": {"r²SCAN_gap_without_the_coupling_eV": 1.03, "r²SCAN_gap_with_the_coupling_eV": 0.82, "valence_top_at": "Γ", "conduction_bottom_at": "Γ", "valence_spin_splitting_meV": 0, "valence_spin_splitting_coefficient_α_eV_Å": 0.05, "conduction_spin_splitting_meV": 0, "conduction_spin_splitting_coefficient_α_eV_Å": "under 0.05"}, "ground_state": {"method": "r²SCAN+rVV10", "program": "dft", "energy_above_hull_meV_per_atom": 8, "magnetic_order": "none"}, "notes_on_the_results": {"notes": ["Without the coupling, the valence edge at Γ has three levels within 98 meV. With it, the second pair of levels there lies 70 meV lower than the first, and the third 768 meV lower. The closest fit to one threefold level has a split-off energy of 729 meV. That doesn't count as a value, since without the coupling another level lies 612 meV lower, and the coupling here may be strong enough to mingle the two.", "Without the coupling, the conduction edge isn't a threefold level that lies clear of the other bands, so it gets no split-off energy.", "Spins at the valence edge: the band's two branches lie within 1 meV of each other. Near Γ they part by 2αk, with a linear coefficient α of 0.05 eV Å across [0 0 1] and next to nothing along it. The spins turn the opposite way to k as k goes round the point, in Dresselhaus's pattern. Their component along any one axis makes up at most 54% of their squared length, with each direction of k weighted by its splitting squared.", "Spins at the conduction edge: the band's two branches lie within 1 meV of each other. Near Γ they have no splitting that is linear in k, or one with a coefficient under 0.05 eV Å.", "The remaining notes are on the crystal's structure and ground state.", "Learned potentials relaxed some other structures of this formula and put them higher, and DFT didn't calculate them, so one may still be lower."]}, "run_times": {"this_property": ["r²SCAN single point, 2 runs (8 atoms): 10 s (36 k-points) and 27 s (140 k-points) on 4 vCPUs (Intel Xeon).", "r²SCAN single point with band energies, 2 runs (8 atoms, 36 k-points): 8 s (bands at 4 k-points) and 29 s (bands at 78 k-points) on 4 vCPUs (AMD EPYC).", "r²SCAN+SOC single point with band energies (8 atoms, 36 k-points, with a search for the band edges): 2.4 min on 16 vCPUs (AMD EPYC).", "Together these used 43 vCPU-minutes."]}}